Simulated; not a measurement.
{"film": "amorphous In–Ga–Zn oxide (In:Ga:Zn = 1:1:2)", "defect": "one N in place of an O", "series": "N atoms in place of O in amorphous In–Ga–Zn oxide (In:Ga:Zn = 1:1:2), from site to site", "method": "Plane-wave PAW DFT in our DFT code, at the one k-point (¼, ¼, ¼) and at the film's own fixed lattice. r²SCAN found the structures, with the middle of a smooth cutoff at 330 eV in the searches and then at 540 eV. HSE06, DD-PBE0 and HISS are single points at those structures, at 510 eV. DD-PBE0 has 1/ε∞ = 0.28 of exact exchange, by the film's calculated ε∞, and HISS is a double range-separated hybrid. An even number of electrons was relaxed without spin, and then tested for a lower magnetic state in r²SCAN, but not in the hybrids. \"HSE06, relaxed\" is no single point, but has each structure converged again in HSE06. At each charge DFT relaxed starting structures about the site. Where a first round of those gave a form of the wanted sort, with an even number of electrons, a learned potential proposed more. The lowest form of that sort was taken, which needn't be the lowest in the cell. Where hops were searched, it then settled, step by step, into any lower minimum that it reaches with its charge kept, either over less than 0.2 eV or, if that minimum is no hop away, by a way no higher than its lowest hop. The film wasn't annealed about it. At −1 it's the ion N³⁻ at the chosen O's site, or within 2.5 Å of it. At 0 that N has one hole, and at +1 it's bonded to a neighbouring O, wherever the two then lie. A lone N with two holes, or one that is bonded to several O, wasn't searched. A single hole counts as trapped if two atoms have at least 0.45 of its spin in r²SCAN, by Hirshfeld's moments. r²SCAN tends to spread a hole, and to distort the film too little about it. It may find none where a hybrid would, and the hybrids' single points may bind one too weakly. That, or a missed form, would make the correlation energy U too low. A formation energy has the Fermi level at the same method's conduction edge, counts N from ½N₂ and O from ½O₂ at rest, and has Kumagai and Oba's correction for a charge's images. A level (q/q′) is the Fermi level at which those charges' lowest forms tie. Unless they say otherwise, levels are counted from the same method's conduction edge in the perfect cell, with its atoms at rest, so a positive one is in the band. The valence edge is that cell's highest filled level, and a level under it means that the holes would rather be in the band. Two charges' forms may lie at different places, and what is calculated from both then includes the energy of that move. The edges are from a 2×2×2 mesh through Γ. Electrons that spread over more than a quarter of the atoms are the band's, and give no value. Atoms' charges and spins, lengths and harmonic wavenumbers are r²SCAN's, the last with all but the defect's own atoms held. A free energy adds the ideal gases, those atoms' modes and an O₂'s spin states, less the chosen O's three modes for each O of the film that those atoms include or replace, and no other change in the film's vibrations or edges. To see whether the glass itself had relaxed, each of r²SCAN's forms was undone and relaxed, which can miss a gain. A form one hop away wasn't, and may include one. It's the end of a hop that was recorded, and others may end lower. In, Ga and Zn count as bonded to O, F or N within 2.65, 2.35 and 2.5 Å, and to Cl within 0.35 more. Two anions are bonded within 2.1 Å, or 2.3 with Cl. A metal's count of O leaves out an added O₂. Its bond to O is broken or made if it passes that length by 0.15 Å on both sides. Coordinates are in Å from the middle of the defect's anions, or from the O that has most of a lone hole, as are a form's distances to the chosen site and to other forms. The film's change leaves out any atom that is added or taken out, with its bonds.", "film's_making": "The film is modelled by 8 cubic, periodic and stoichiometric cells of 162 atoms, with no surface and no hydrogen of their own. A learned potential cooled each from a melt, at 30 K/ps from 1,900 to 700 K, at no pressure. Most compositions were cooled more slowly, but those like this one then tend to crystallise. r²SCAN relaxed the cells to zero pressure, though a cube keeps a shear stress of about 1 GPa, and aged them: it put a vacancy (neutral, and +2) or a proton at each O, or a hydride beside each metal atom, relaxed, undid that and relaxed again, and kept any form that was over 0.04 eV lower with no O–O or metal–metal bond. A wider search can still find lower ones. A sputtered or ALD film isn't made so, and its structure may differ.", "known_errors": "At 30 sites of ten such defects in three compositions, r²SCAN's search was repeated with up to twice the starts and other random shakes. Of their 55 forms, 51 kept their energy within 0.05 eV. The other four differed by 0.3 to 0.5 eV (20 to 35% of r²SCAN's mean gap), two each way, so a search can miss a lower form. In cells four times as large, relaxed again in r²SCAN at the lower cutoff and with no new search, 55 formation energies moved by 0.13 eV, and 39 levels by 0.12 (root mean squares; both about 9% of that gap). Those of charged added O, of two holes and of two trapped electrons moved by up to 0.5. At the same structures, 16 r²SCAN levels differed in VASP by 0.04 eV, and 47 formation energies by 0.08 (root mean squares; 3 and 6% of that gap). From each method's conduction edge, 27 two-electron levels of added O, and of N, F or Cl in an O's place, lay on average 0.60 eV higher in r²SCAN than in the RPA with G₀W₀'s edge, and 0.42 higher in HSE06 (20 and 14% of G₀W₀'s gap). DD-PBE0's and HISS's differed from the RPA's by 2 and 4% of it (root mean squares).", "lab_check": "No energy or level of this defect in an amorphous film was compared with a measurement, so those and their trends with composition are unchecked. In crystals, the enthalpies of making Zn₃N₂, GaN and InN from their metals' oxides and N₂, with O₂ given off, were compared with measured ones, at 298 K and with r²SCAN's harmonic modes. HSE06's were 8% too low (0.39 eV for each N; a root mean square), which misses our bar of 0.2 eV, DD-PBE0's 8%, r²SCAN's 6% and HISS's 3%. HSE06's changes between metals were off by 22% of the measured changes, within our bar of 50%. In crystalline ZnO, the (0/−1) level's depth under the conduction edge was compared with a measured optical threshold. HSE06's was 45% too shallow (0.95 eV), which misses our bar of 0.3 eV, r²SCAN's 72%, DD-PBE0's 30% and HISS's 27%, though a threshold can overstate a level's depth. There HSE06 puts most of the neutral form's hole on N, as is observed. The level's change between oxides is unchecked. HSE06's gap of amorphous InGaZnO₄ is 21% under measured ones, and DD-PBE0's and HISS's are 8 to 9% over.", "cell": {"atoms": "In18 Ga18 Zn36 O90", "side_Å": 12.83, "film's_density_g/cm³": 5.67}, "site": "cell 5, site 81 (InGaZn2), an O that was chosen at random, apart from its cell's others", "that_O_in_the_perfect_film": {"its_metals_(and_how_many_O_each_has)": "Zn at 1.94 Å (4 O), Zn at 2.00 Å (4 O), In at 2.12 Å (5 O), Ga at 2.14 Å (5 O)", "Bader_charge_e": -1.28, "electron's_potential_energy_over_the_mean_at_O_eV": -0.39, "atoms_within_3.5_Å_of_it_xyz": "O 0.00 0.00 0.00; Zn -0.58 -1.82 -0.34; Zn -1.70 0.74 -0.75; In 1.73 0.58 -1.07; Ga 0.33 1.36 1.62; O 1.16 2.35 0.23; O 0.64 -0.07 2.82; O -1.25 2.27 1.37; O -1.10 -2.47 1.54; O -1.09 2.47 -1.69; O 0.58 -2.71 -1.60; O 1.05 0.76 -3.01; O -3.26 0.50 0.32; Zn -1.16 -1.22 2.99"}, "cell's_gap_eV": {"r²SCAN": 1.43, "HSE06": 2.56, "DD-PBE0": 3.55, "HISS": 3.47, "HSE06, relaxed": 2.6}, "calculated_static_permittivity_in_the_correction": 11.5, "charges": [{"charge": "+1", "starting_structures": "33, of which 1 shared their charge with a band, or had no bond to hold it", "it_is": "N bonded to an O", "bonds": ["O–N at 1.525 Å"], "its_anions": [{"atom": "O", "its_metals_(and_how_many_O_each_has)": "Zn at 1.98 Å (4 O), Zn at 2.05 Å (4 O)", "Bader_charge_e": -0.88}, {"atom": "N", "its_metals_(and_how_many_O_each_has)": "Zn at 1.98 Å (3 O), Zn at 2.04 Å (3 O), In at 2.14 Å (4 O)", "Bader_charge_e": -0.86}], "from_the_chosen_site_Å": 1.74, "film's_change": {"furthest_move": "Zn by 1.29 Å", "move_over_0.5_Å": "3 Zn and 1 O", "bonds_broken": "3 Zn–O", "bonds_made": "3 Zn–O"}, "atoms_within_3.5_Å_xyz": "O 0.17 -0.63 -0.39; N -0.17 0.63 0.39; Zn -1.84 -0.06 1.35; Zn 1.94 -1.25 0.45; In 1.56 1.82 -0.02; Zn -1.59 1.87 -0.22; Zn 0.17 -1.04 -2.33; O -2.67 -1.22 0.01; O 2.98 0.22 -0.26; O 1.01 2.20 -2.02; O 1.63 -1.39 2.34; O -1.33 -1.13 2.85; Ga 0.04 -2.28 2.54", "its_own_atoms'_wavenumbers_cm⁻¹": [743, 601, 474, 377, 315, 255], "highest_filled_Kohn–Sham_level,_where_it's_over_the_valence_edge_and_lies_at_the_defect,_from_the_conduction_edge_eV": {"r²SCAN": -0.86, "HSE06": -1.88, "DD-PBE0": -2.85, "HISS": -2.74, "HSE06, relaxed": -1.8}, "formation_energy_eV": {"r²SCAN": 5.82, "HSE06": 6.06, "DD-PBE0": 6.52, "HISS": 6.69, "HSE06, relaxed": 6.07}, "of_which_the_images'_correction_in_r²SCAN_eV": 0.1, "to_add_for_a_free_energy_eV": {"against": "1 bar of N₂ and 0.2 bar of O₂", "100 °C": -0.08}}, {"charge": "0", "starting_structures": "7, of which 1 shared their charge with a band, or had no bond to hold it", "its_anions": [{"atom": "N", "its_metals_(and_how_many_O_each_has)": "Zn at 1.97 Å (3 O), Zn at 2.04 Å (3 O), Ga at 2.06 Å (4 O), In at 2.14 Å (4 O)", "Bader_charge_e": -1.23, "spin": 0.58}], "atoms_with_at_least_0.1_of_the_hole's_spin": [{"atom": "N", "its_metals_(and_how_many_O_each_has)": "Zn at 1.97 Å (3 O), Zn at 2.04 Å (3 O), Ga at 2.06 Å (4 O), In at 2.14 Å (4 O)", "Bader_charge_e": -1.23, "spin": 0.58, "is_the_defect's_own_atom": true}], "from_the_chosen_site_Å": 0.08, "film's_change": {"furthest_move": "O by 0.09 Å"}, "atoms_within_3.5_Å_xyz": "N 0.00 0.00 0.00; Zn -0.67 -1.79 -0.47; Zn -1.74 0.68 -0.81; Ga 0.29 1.32 1.55; In 1.74 0.51 -1.13; O 1.11 2.37 0.15; O 0.62 -0.10 2.80; O -1.28 2.32 1.36; O -1.12 -2.44 1.42; O -1.13 2.40 -1.73; O 0.55 -2.69 -1.66; O 1.05 0.72 -3.08; O -3.30 0.51 0.26; Zn -1.18 -1.23 2.92; O 1.73 -2.76 1.21; Zn 2.19 -1.32 2.37", "formation_energy_eV": {"r²SCAN": 4.52, "HSE06": 4.72, "DD-PBE0": 4.75, "HISS": 4.89, "HSE06, relaxed": 4.7}}, {"charge": "−1", "starting_structures": "21", "it_is": "a nitride ion", "its_anions": [{"atom": "N", "its_metals_(and_how_many_O_each_has)": "Zn at 1.91 Å (3 O), Zn at 1.96 Å (3 O), Ga at 1.97 Å (4 O), In at 2.08 Å (4 O)", "Bader_charge_e": -1.53}], "from_the_chosen_site_Å": 0.04, "film's_change": {"furthest_move": "O by 0.14 Å"}, "atoms_within_3.5_Å_xyz": "N 0.00 0.00 0.00; Zn -0.58 -1.78 -0.35; Zn -1.65 0.68 -0.81; Ga 0.27 1.26 1.49; In 1.68 0.53 -1.11; O 1.12 2.46 0.23; O 0.63 -0.09 2.84; O -1.26 2.35 1.43; O -1.11 -2.52 1.55; O -1.13 2.50 -1.75; O 0.55 -2.76 -1.63; O -3.26 0.55 0.24; O 1.10 0.79 -3.10; Zn -1.15 -1.23 2.96; Zn 2.18 -1.31 2.39", "its_own_atoms'_wavenumbers_cm⁻¹": [694, 566, 471], "highest_filled_Kohn–Sham_level,_where_it's_over_the_valence_edge_and_lies_at_the_defect,_from_the_conduction_edge_eV": {"r²SCAN": -0.84, "HSE06": -1.86, "DD-PBE0": -2.82, "HISS": -2.67, "HSE06, relaxed": -1.94}, "formation_energy_eV": {"r²SCAN": 3.66, "HSE06": 3.4, "DD-PBE0": 3.01, "HISS": 3.2, "HSE06, relaxed": 3.36}, "of_which_the_images'_correction_in_r²SCAN_eV": 0.13, "to_add_for_a_free_energy_eV": {"against": "1 bar of N₂ and 0.2 bar of O₂", "100 °C": -0.04}}], "between_the_charges'_forms_in_r²SCAN_Å": {"+1 and 0": 1.8, "+1 and −1": 1.8, "0 and −1": 0.0}, "levels_from_the_conduction_edge_eV": {"(+1/−1)": {"r²SCAN": -1.08, "HSE06": -1.33, "DD-PBE0": -1.76, "HISS": -1.75, "HSE06, relaxed": -1.36}, "(+1/0)": {"r²SCAN": -1.3, "HSE06": -1.34, "DD-PBE0": -1.77, "HISS": -1.8, "HSE06, relaxed": -1.37}, "(0/−1)": {"r²SCAN": -0.86, "HSE06": -1.32, "DD-PBE0": -1.75, "HISS": -1.69, "HSE06, relaxed": -1.34}}, "those_levels_over_the_valence_edge_eV": {"(+1/−1)": {"r²SCAN": 0.35, "HSE06": 1.23, "DD-PBE0": 1.79, "HISS": 1.72, "HSE06, relaxed": 1.24}, "(+1/0)": {"r²SCAN": 0.13, "HSE06": 1.22, "DD-PBE0": 1.78, "HISS": 1.67, "HSE06, relaxed": 1.23}, "(0/−1)": {"r²SCAN": 0.57, "HSE06": 1.24, "DD-PBE0": 1.8, "HISS": 1.78, "HSE06, relaxed": 1.26}}, "correlation_energy_U,_the_second_electron's_level_less_the_first's_eV": {"r²SCAN": 0.44, "HSE06": 0.02, "DD-PBE0": 0.02, "HISS": 0.11, "HSE06, relaxed": 0.03}, "stablest_of_these_charges_at_the_conduction_edge,_before_any_hop": {"r²SCAN": "−1", "HSE06": "−1", "DD-PBE0": "−1", "HISS": "−1", "HSE06, relaxed": "−1"}, "those_methods_agree_on_it": true, "formation_energy_of_this_site's_bare_vacancy,_before_any_settling_elsewhere,_by_charge_eV": {"+2": {"r²SCAN": 4.24, "HSE06": 4.57, "DD-PBE0": 5.46, "HISS": 5.6, "HSE06, relaxed": 4.59}, "0": {"r²SCAN": 3.58, "HSE06": 3.4, "DD-PBE0": 3.46, "HISS": 3.77, "HSE06, relaxed": 3.39}}, "energy_of_filling_it_from_½N₂,_with_electrons_at_the_conduction_edge_eV": {"from charge 0 to −1": {"r²SCAN": 0.08, "HSE06": 0.0, "DD-PBE0": -0.45, "HISS": -0.57, "HSE06, relaxed": -0.03}, "from charge +2 to −1": {"r²SCAN": -0.58, "HSE06": -1.17, "DD-PBE0": -2.45, "HISS": -2.4, "HSE06, relaxed": -1.23}}, "note_on_the_runs": "A run of rough relaxations has up to four, with the time of all and the steps of the longest.", "run_times": ["rough r²SCAN relaxations of a search, in our DFT code, 31 runs (162 atoms): 71 to 2,226 s each on 4 vCPUs (AMD EPYC, Intel Xeon).", "relaxations with a learned potential, and not DFT, 2 runs (162 atoms): 3 to 6 s each on one shared H100.", "r²SCAN relaxation and single point, in our DFT code, 5 runs (162 atoms): 205 to 457 s each on 8 vCPUs (AMD EPYC, Intel Xeon).", "single points in HSE06, DD-PBE0, HISS, with the search for lower states, in our DFT code, 3 runs (162 atoms): 42 to 107 s each on one H100.", "HSE06 relaxation and single point, in our DFT code, 3 runs (162 atoms): 25 to 61 s each on one H100.", "r²SCAN force constants by finite differences, in our DFT code, 3 runs (162 atoms): 262 to 1,184 s each on 8 vCPUs (Intel Xeon).", "the molecule N₂ in each method, with its modes, in our DFT code (2 atoms): 185 s on 8 vCPUs (Intel Xeon).", "the molecule O₂ in each method, in our DFT code (2 atoms): 54 s on one H200.", "rough r²SCAN relaxations of a search, in our DFT code (162 atoms): 54 s on 8 vCPUs (AMD EPYC).", "single points in HSE06, DD-PBE0, HISS, with the search for lower states, in our DFT code (162 atoms): 36 s on one H200.", "HSE06 relaxation and single point, in our DFT code (162 atoms): 22 s on one H200.", "single points in r²SCAN, HSE06, DD-PBE0, HISS, with the search for lower states, in our DFT code (162 atoms): 134 s on one H200.", "single points in HSE06, with the search for lower states, in our DFT code (162 atoms): 33 s on one H200."]}